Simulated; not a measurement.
{"formula": "Cu2BeSnSe4", "space_group": "I-4", "property": "Mössbauer parameters", "of": {"nucleus": "119Sn"}, "method": {"name": "r²SCAN", "program": "dft", "known_error": "In our tests its isomer shifts missed 27 measured ones by 0.12 mm/s on average, and its splittings were typically a quarter off, and too large for tin(II)."}, "notes": ["The parameters are for atoms at rest. Velocities are for the γ ray of 23.87 keV. The splitting has the sign of eQVzz, for the excited level's tabulated quadrupole moment Q of −132 mb (Stone, IAEA, INDC(NDS)-0833, 2021).", "The isomer shift is against CaSnO₃ or SnO₂, from the density at the nucleus by a straight line that is fitted to the measured shifts of 27 sites. How well it ranks similar crystals hasn't been tested.", "Spin–orbit coupling is left out, which can move the gradients at and beside Sn. In our tests it moved some heavy elements' by next to nothing, and Bi's in Bi₂Se₃ by over half.", "The remaining notes are on the crystal's structure and ground state.", "r²SCAN puts Cu's and Ag's filled d levels too high, so such a compound's gap is typically 0.6 to 1.1 eV too narrow, and can close."], "values": {"sites": {"Sn": {"isomer_shift_mm_per_s": 1.89, "quadrupole_splitting_mm_per_s": 0.16, "Vzz_1e21_V_per_m2": -1.89, "asymmetry": 0, "Vzz_axis": "along c"}}}, "structure": {"cell": {"a": 5.593, "c": 11.016}, "sites": [["Cu", "2a", 0, 0, 0], ["Cu", "2c", 0, 0.5, 0.25], ["Be", "2b", 0, 0, 0.5], ["Sn", "2d", 0, 0.5, 0.75], ["Se", "8g", 0.224, 0.2507, 0.3871]], "relaxed_in": "r²SCAN", "starting_structure": "a calculated one, made by putting other elements into a structure from the Materials Project or the Crystallography Open Database and relaxing it with the learned potential PET-OMat"}, "ground_state": {"method": "r²SCAN", "program": "dft", "energy_above_hull_meV_per_atom": 18, "magnetic_order": "none"}, "notes_on_the_results": {"notes": ["By Löwdin's projections, Sn's valence shell holds 1.34 s and 2.01 p electrons, of which the p orbital along the axis of Vzz holds 0.68 electrons, and the two across it 0.66 each on average. These counts move charge from anions to cations, so they compare only between sites with like neighbours, and to about 0.03 electron. In our tests an imbalance of under 0.2 electron followed the gradient poorly. In a few test crystals an s electron was worth about +3.6 mm/s of shift, and a p electron −0.4."]}, "run_times": {"this_property": ["r²SCAN single point with electric field gradients (8 atoms, 245 k-points): 15 s on 4 vCPUs (AMD EPYC).", "r²SCAN single point (8 atoms, 245 k-points): 21 s on 4 vCPUs (AMD EPYC).", "Together these used 2.4 vCPU-minutes."]}}